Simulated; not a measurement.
{"formula": "KLiY2Te4", "space_group": "Cmcm", "property": "electric field gradients and quadrupole couplings", "method": {"name": "r²SCAN+rVV10", "program": "dft", "known_error": "In our tests on 74 crystals, 83 quadrupole couplings of various elements lay typically 10% from the measured ones, and within 25% four times in five, though small ones can be far off."}, "notes": ["The gradients are for atoms at rest. Vzz is the tensor's principal value of largest size. A coupling is the size of eQVzz/h, for the isotope's tabulated quadrupole moment Q (Stone, IAEA, INDC(NDS)-0833, 2021). A site's number counts its element's sites in the structure's order.", "Spin–orbit coupling is left out, which can move the gradients at and beside Te. In our tests it moved some heavy elements' by next to nothing, and Bi's in Bi₂Se₃ by over half.", "The remaining notes are on the crystal's structure and ground state.", "The gap in r²SCAN+rVV10 is typically 20 to 30% too narrow, by our tests.", "With spin–orbit coupling a gap in r²SCAN+rVV10 is usually too narrow, so it needn't be nearer the real one than the gap without."], "caution": "Some of these results are doubtful; see the notes after them.", "structure": {"cell": {"a": 4.446, "b": 14.732, "c": 15.545}, "sites": [["K", "4c", 0, 0.1146, 0.25], ["Li", "4c", 0, 0.8386, 0.25], ["Y", "8f", 0, 0.3662, 0.0641], ["Te", "4a", 0, 0, 0], ["Te", "4c", 0, 0.4385, 0.25], ["Te", "8f", 0, 0.269, 0.6104]], "relaxed_in": "r²SCAN+rVV10", "starting_structure": "a calculated one from the Alexandria database"}, "values": {"sites": {"K": {"Vzz_1e21_V_per_m2": 0.88, "asymmetry": 0.41, "isotope": "39K", "quadrupole_coupling_size_MHz": 1.28, "highest_NQR_line_MHz": 0.657}, "Li": {"Vzz_1e21_V_per_m2": -0.054, "asymmetry": 0.92, "Vzz_axis": "along a", "isotope": "7Li", "quadrupole_coupling_size_MHz": 0.052, "highest_NQR_line_MHz": 0.03}, "Y": {"Vzz_1e21_V_per_m2": -1.34, "asymmetry": 0.6}, "Te1": {"Vzz_1e21_V_per_m2": -10.9, "asymmetry": 0.58}, "Te2": {"Vzz_1e21_V_per_m2": 7.01, "asymmetry": 0.22}, "Te3": {"Vzz_1e21_V_per_m2": -2.78, "asymmetry": 0.96}}}, "ground_state": {"method": "r²SCAN+rVV10", "program": "dft", "energy_above_hull_meV_per_atom": 32, "magnetic_order": "none"}, "notes_on_the_results": {"notes": ["Where the asymmetry is near 1, Vzz's sign and axis say little."]}, "run_times": {"this_property": ["r²SCAN+rVV10 single point with electric field gradients (16 atoms, 80 k-points): 13 s on 16 vCPUs (Intel Xeon)."]}}